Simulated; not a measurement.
{"material": "amorphous SiO₂/largely crystalline HfO₂ with an oxide layer of 75% Ta and 25% Zr", "family": "dipole layers between amorphous silica and largely crystalline hafnia", "design": {"dopant": "Zr", "codopant": "Ta", "share": 75}, "added_cations_1e14_per_cm2": {"Ta": 5.44, "Zr": 1.81}, "method": "Learned potentials made this structure. NEP89 quenched the two films, and PET-MAD relaxed them, and then, with every mass set to 25 u, melted the middle of the stack at 5000 K, held it at 3200 K for 4.5 ps, cooled it to 1400 K in 9 ps and then to 100 K, and relaxed it. r²SCAN at 500 eV (PAW, Γ point, dipole correction) then relaxed it for up to 12 steps, towards 0.12 eV/Å. Atoms tagged 0 stayed where the potentials put them, and those tagged 2 moved as one body. The undoped stacks' and crystalline oxides' values were calculated beforehand in the DFT code, with the same PAW files. A threshold shift is the vacuum step of a blank, which is the same stack with a layer of HfO₂, less this stack's.", "check_against_measurements": "This method missed its check: for six elements, differences between mean shifts were 0.32 V off, where 0.25 was allowed and predicting no change gives 0.44. That supports a large change's direction, and not its size. The other quantities are unchecked. No measured shift was compared for Zr.", "limits": "There is no silicon channel, gate metal or fixed charge, and the layer was put at the interface by hand. The potentials have no explicit long-range electrostatics. PET-MAD's energies favour large dipoles more than r²SCAN's do, so it probably exaggerates differences between layers. The slab's free faces can set its gap. The melt's height is fixed by an assumed volume for each oxide, which the added thickness mostly repeats.", "note": "This is one small glass. Its step scatters from glass to glass by 0.6 to 1.2 V, depending on the layer, so only the mean of many is a prediction. A state's shares are as the DFT code divides it among the atoms, and another division would give other shares.", "zero_of_the_shifts": "The blank only adds HfO₂ to HfO₂, which should shift nothing, yet its vacuum step lies 0.26 ± 0.05 V from that of the stack with no layer, for an unknown cause. So the zero of these shifts is unsure by about that much, and those from the blank were mostly more negative than the measured ones. This layer's mean shift is negative from the blank and positive from the stack with no layer, so the calculation doesn't show which way it moves a threshold.", "threshold_shift_of_all_cells_V": {"mean": -0.092, "standard_error": 0.071, "cells": 126, "mean_from_the_stack_with_no_layer": 0.18}, "r2SCAN": {"vacuum_step_hafnia_less_silica_eV": -3.036, "slab_gap_eV": 2.521, "highest_filled_state_shares": {"Si": 0.06, "O": 0.94, "Hf": 0.0, "Ta": 0.0, "Zr": 0.0}, "lowest_empty_state_shares": {"Si": 0.0, "O": 0.33, "Hf": 0.08, "Ta": 0.58, "Zr": 0.01}, "threshold_shift_V": 1.435, "largest_force_left_eV_per_angstrom": 0.043, "dopants": {"Ta": {"effective_coordination_number": 5.08, "oxygen_bond_angstrom": 1.937, "share_of_its_oxygens_on_Si": 0.04, "share_of_its_oxygens_on_Hf": 0.7}, "Zr": {"effective_coordination_number": 4.8, "oxygen_bond_angstrom": 2.039, "share_of_its_oxygens_on_Si": 0.18, "share_of_its_oxygens_on_Hf": 0.45}}, "Si_O_Si_bridges": 47, "oxygens_on_one_Si": 3, "O_O_bonds": 0}, "structure_from_the_learned_potentials": {"cell_angstrom": [10.5, 10.5, 30.0], "elements": "Si Si Si Si O Si O O O O O O O O Si O Si O O O O Si Si O Si O Si Si O Si O Si O O Si O O Si Si O Si O O O Si O Si O O O O O O O O Si O O O Si O O O O O O Si O O O Si O O O O Hf Hf Hf O O Hf O Hf O Hf O O Hf O O Hf Hf O O Hf Hf O O Hf Hf O O O O Hf O O Hf O Hf O O Hf O O O O O O O Hf O O O O Hf Hf O O O O O Hf Hf O O O O O O O O Hf Hf O O O Ta O O O Ta O O Ta O O Ta Ta Zr O O O O Zr O O O O Ta O", "tags": "101101010100101010011001100100000010100100011100110111110010110101011110122222222111122111122121111111221112212121212212111211212211122212122222111111111111111111111111111", "positions_angstrom": [[4.744, 9.455, 12.007], [0.029, 0.477, 6.402], [3.954, 1.709, 11.636], [1.321, 1.171, 10.073], [0.359, 4.674, 5.763], [7.934, 2.695, 11.439], [9.82, 3.483, 7.785], [7.495, 1.124, 11.401], [0.684, 6.24, 7.972], [6.331, 9.247, 11.632], [0.181, 1.954, 5.75], [3.672, 9.9, 8.054], [0.069, 7.149, 10.41], [10.15, 7.222, 5.774], [4.534, 3.857, 9.7], [7.643, 7.976, 5.852], [10.389, 5.924, 9.349], [6.54, 6.491, 7.65], [8.519, 3.264, 5.482], [6.011, 10.44, 9.372], [1.519, 7.453, 12.649], [5.299, 6.483, 8.662], [2.772, 0.63, 7.453], [3.931, 3.002, 12.74], [7.115, 10.285, 10.594], [7.267, 3.893, 7.704], [9.726, 9.904, 8.923], [2.942, 4.267, 12.163], [4.418, 3.445, 8.153], [9.18, 8.419, 6.278], [9.658, 9.838, 5.603], [4.358, 3.107, 6.583], [4.987, 6.878, 5.571], [2.139, 1.494, 8.681], [0.139, 3.761, 11.508], [1.559, 10.446, 6.61], [4.093, 8.294, 12.911], [0.732, 6.16, 6.342], [6.57, 6.749, 6.062], [5.219, 7.962, 9.237], [3.713, 6.039, 6.234], [9.44, 8.628, 7.897], [3.912, 6.239, 7.838], [4.824, 2.39, 10.424], [4.689, 9.484, 9.238], [3.365, 5.638, 12.9], [8.556, 4.02, 8.659], [9.779, 0.637, 7.847], [4.691, 0.545, 12.524], [10.342, 5.31, 12.313], [2.232, 6.563, 5.841], [0.296, 2.246, 10.598], [5.458, 5.23, 9.708], [9.386, 7.645, 12.734], [8.115, 3.145, 9.907], [0.127, 6.838, 12.021], [7.074, 5.351, 5.411], [8.817, 5.601, 8.982], [5.88, 4.912, 14.577], [9.993, 3.36, 6.174], [0.399, 4.568, 10.054], [2.514, 1.18, 11.215], [3.708, 4.437, 5.886], [0.58, 10.199, 9.811], [3.584, 1.677, 6.494], [1.527, 3.602, 12.411], [7.146, 3.866, 6.08], [3.244, 4.354, 10.567], [3.878, 9.53, 10.636], [8.486, 9.758, 9.951], [2.954, 7.172, 13.361], [5.812, 2.971, 5.849], [0.546, 2.81, 20.772], [0.67, 6.678, 24.536], [7.673, 6.678, 24.529], [4.173, 0.059, 23.058], [5.922, 2.723, 24.159], [7.672, 0.061, 23.06], [5.922, 4.194, 22.766], [9.424, 6.722, 22.573], [9.421, 2.723, 24.166], [2.323, 3.674, 19.386], [4.031, 9.594, 19.207], [3.161, 5.956, 18.66], [0.726, 9.552, 19.19], [5.923, 6.722, 22.573], [9.423, 4.194, 22.775], [3.058, 7.267, 16.928], [7.887, 8.25, 20.808], [3.93, 5.458, 21.004], [8.195, 0.613, 15.227], [7.673, 5.309, 23.056], [7.668, 3.871, 24.586], [0.754, 5.542, 20.75], [0.673, 5.311, 23.061], [7.581, 4.746, 18.967], [1.091, 6.72, 16.939], [4.167, 8.096, 20.682], [6.181, 8.597, 17.053], [2.388, 1.894, 20.54], [4.162, 9.083, 17.142], [5.003, 1.825, 15.423], [2.419, 1.474, 22.576], [2.421, 9.447, 22.775], [9.437, 1.504, 20.456], [2.402, 0.597, 19.01], [0.609, 0.278, 20.93], [0.67, 0.061, 23.062], [5.924, 1.471, 22.576], [6.164, 7.355, 20.542], [2.418, 6.725, 22.578], [7.081, 10.276, 16.6], [4.172, 5.31, 23.057], [9.452, 8.714, 15.657], [4.174, 6.676, 24.532], [2.425, 1.678, 16.427], [9.421, 9.445, 22.77], [4.173, 3.868, 24.584], [4.201, 0.321, 20.919], [5.923, 9.443, 22.769], [5.794, 1.584, 20.399], [7.604, 0.744, 20.791], [5.769, 5.788, 19.238], [0.672, 1.428, 24.537], [6.231, 3.333, 19.511], [9.457, 7.111, 20.452], [2.422, 2.723, 24.162], [8.98, 3.314, 19.613], [7.671, 9.12, 24.586], [0.669, 9.121, 24.587], [5.935, 8.833, 19.067], [7.257, 4.437, 17.02], [2.474, 6.938, 20.436], [2.421, 7.973, 24.163], [4.173, 9.118, 24.586], [0.672, 3.871, 24.589], [0.747, 8.099, 20.734], [7.672, 1.428, 24.535], [2.408, 8.365, 18.841], [4.171, 1.426, 24.531], [2.422, 4.196, 22.773], [9.422, 1.474, 22.579], [5.922, 7.972, 24.159], [9.421, 7.972, 24.159], [9.585, 5.627, 18.754], [4.176, 2.87, 20.671], [2.917, 7.245, 14.964], [0.356, 4.118, 19.326], [0.993, 9.898, 17.159], [9.265, 3.121, 12.223], [8.608, 6.263, 15.305], [8.41, 8.094, 14.253], [5.083, 6.633, 16.7], [0.427, 3.133, 17.732], [4.283, 4.455, 19.391], [9.719, 8.295, 18.7], [10.017, 0.776, 18.666], [6.72, 5.875, 15.939], [4.184, 1.846, 17.009], [5.866, 3.088, 13.885], [6.679, 3.428, 12.153], [5.062, 0.926, 18.507], [7.779, 5.702, 20.836], [7.533, 7.069, 17.553], [9.712, 7.137, 16.987], [8.001, 9.857, 13.753], [6.641, 7.808, 15.04], [10.03, 1.269, 15.63], [4.319, 3.584, 17.577], [0.66, 1.224, 17.048], [7.462, 2.244, 14.584]]}, "structure_after_r2SCAN": {"cell_angstrom": [10.5, 10.5, 30.0], "elements": "Si Si Si Si O Si O O O O O O O O Si O Si O O O O Si Si O Si O Si Si O Si O Si O O Si O O Si Si O Si O O O Si O Si O O O O O O O O Si O O O Si O O O O O O Si O O O Si O O O O Hf Hf Hf O O Hf O Hf O Hf O O Hf O O Hf Hf O O Hf Hf O O Hf Hf O O O O Hf O O Hf O Hf O O Hf O O O O O O O Hf O O O O Hf Hf O O O O O Hf Hf O O O O O O O O Hf Hf O O O Ta O O O Ta O O Ta O O Ta Ta Zr O O O O Zr O O O O Ta O", "tags": "101101010100101010011001100100000010100100011100110111110010110101011110122222222111122111122121111111221112212121212212111211212211122212122222111111111111111111111111111", "positions_angstrom": [[4.76, 9.467, 12.007], [0.029, 0.477, 6.402], [3.966, 1.718, 11.664], [1.327, 1.196, 10.081], [0.359, 4.674, 5.763], [7.91, 2.757, 11.434], [9.82, 3.483, 7.785], [7.384, 1.219, 11.391], [0.684, 6.24, 7.972], [6.362, 9.302, 11.666], [0.181, 1.954, 5.75], [3.672, 9.9, 8.054], [0.045, 7.182, 10.412], [10.15, 7.222, 5.774], [4.529, 3.865, 9.696], [7.643, 7.976, 5.852], [10.382, 5.946, 9.346], [6.54, 6.491, 7.65], [8.519, 3.264, 5.482], [5.997, 10.453, 9.374], [1.592, 7.35, 12.615], [5.299, 6.483, 8.662], [2.772, 0.63, 7.453], [3.946, 3.039, 12.751], [7.102, 10.349, 10.592], [7.267, 3.893, 7.704], [9.726, 9.904, 8.923], [2.946, 4.292, 12.177], [4.418, 3.445, 8.153], [9.18, 8.419, 6.278], [9.658, 9.838, 5.603], [4.358, 3.107, 6.583], [4.987, 6.878, 5.571], [2.139, 1.494, 8.681], [0.117, 3.801, 11.523], [1.559, 10.446, 6.61], [4.147, 8.263, 12.892], [0.732, 6.16, 6.342], [6.57, 6.749, 6.062], [5.225, 7.962, 9.25], [3.713, 6.039, 6.234], [9.44, 8.628, 7.897], [3.912, 6.239, 7.838], [4.821, 2.41, 10.449], [4.689, 9.48, 9.233], [3.473, 5.602, 13.0], [8.556, 4.02, 8.659], [9.779, 0.637, 7.847], [4.648, 0.53, 12.557], [10.213, 5.368, 12.314], [2.232, 6.563, 5.841], [0.337, 2.296, 10.628], [5.457, 5.231, 9.712], [9.535, 7.854, 12.784], [8.169, 3.138, 9.907], [0.124, 6.872, 12.023], [7.074, 5.351, 5.411], [8.817, 5.601, 8.982], [6.175, 5.487, 14.459], [9.993, 3.36, 6.174], [0.412, 4.617, 10.088], [2.522, 1.208, 11.23], [3.708, 4.437, 5.886], [0.568, 10.228, 9.832], [3.584, 1.677, 6.494], [1.501, 3.724, 12.462], [7.146, 3.866, 6.08], [3.246, 4.384, 10.588], [3.892, 9.531, 10.642], [8.487, 9.832, 9.968], [3.014, 7.164, 13.373], [5.812, 2.971, 5.849], [0.552, 3.652, 20.82], [0.684, 7.559, 24.568], [7.687, 7.558, 24.561], [4.187, 0.94, 23.09], [5.936, 3.604, 24.191], [7.686, 0.942, 23.092], [5.936, 5.075, 22.798], [9.439, 7.603, 22.605], [9.436, 3.604, 24.197], [2.343, 4.515, 19.471], [4.08, 10.388, 19.18], [3.206, 6.794, 18.7], [0.734, 10.4, 19.205], [5.938, 7.602, 22.605], [9.437, 5.075, 22.807], [3.14, 7.859, 16.882], [7.899, 9.108, 20.825], [3.944, 6.324, 21.046], [8.297, 1.102, 15.101], [7.687, 6.19, 23.088], [7.682, 4.752, 24.618], [0.776, 6.405, 20.796], [0.687, 6.192, 23.093], [7.593, 5.623, 18.957], [1.15, 7.515, 17.036], [4.202, 8.952, 20.705], [6.219, 9.185, 17.026], [2.392, 2.717, 20.56], [4.192, 9.664, 17.113], [4.964, 2.715, 15.524], [2.433, 2.355, 22.608], [2.435, 10.328, 22.807], [9.441, 2.368, 20.48], [2.451, 1.466, 18.989], [0.652, 1.148, 20.954], [0.684, 0.942, 23.094], [5.938, 2.352, 22.608], [6.185, 8.193, 20.564], [2.433, 7.606, 22.61], [7.145, 10.81, 16.463], [4.186, 6.19, 23.089], [9.559, 9.359, 15.588], [4.188, 7.557, 24.563], [2.371, 2.549, 16.427], [9.436, 10.326, 22.802], [4.187, 4.75, 24.616], [4.218, 1.148, 20.926], [5.937, 10.324, 22.801], [5.799, 2.423, 20.412], [7.611, 1.612, 20.843], [5.78, 6.628, 19.274], [0.686, 2.309, 24.568], [6.215, 4.208, 19.575], [9.474, 7.967, 20.483], [2.436, 3.604, 24.194], [8.978, 4.177, 19.679], [7.685, 10.0, 24.618], [0.683, 10.002, 24.619], [5.965, 9.594, 19.016], [7.269, 5.074, 17.075], [2.489, 7.808, 20.461], [2.435, 8.854, 24.195], [4.187, 9.999, 24.617], [0.687, 4.752, 24.621], [0.748, 8.963, 20.783], [7.687, 2.309, 24.567], [2.416, 9.235, 18.91], [4.186, 2.308, 24.562], [2.436, 5.076, 22.804], [9.436, 2.355, 22.611], [5.937, 8.852, 24.191], [9.435, 8.853, 24.191], [9.616, 6.456, 18.808], [4.19, 3.694, 20.745], [2.944, 7.367, 14.973], [0.37, 4.953, 19.378], [0.963, 10.755, 17.181], [9.256, 3.104, 12.246], [8.754, 6.877, 15.427], [8.559, 8.601, 14.184], [5.192, 7.248, 16.623], [0.428, 3.97, 17.796], [4.323, 5.264, 19.468], [9.741, 9.123, 18.723], [10.015, 1.628, 18.707], [6.832, 6.458, 15.885], [4.115, 2.709, 17.08], [5.848, 3.644, 13.787], [6.687, 3.642, 12.049], [5.085, 1.742, 18.509], [7.788, 6.567, 20.868], [7.591, 7.694, 17.625], [9.77, 7.911, 17.038], [8.237, 10.335, 13.597], [6.798, 8.376, 15.003], [9.955, 2.08, 15.655], [4.285, 4.446, 17.65], [0.616, 2.075, 17.047], [7.312, 2.58, 14.45]]}, "run_times": ["melt and quench of 2 cells with the learned potential PET-MAD, 64 runs (171 atoms): 2,105 to 7,622 s each on 4 vCPUs (AMD EPYC, Intel Xeon).", "r²SCAN relaxation, 127 runs (171 atoms): 131 to 678 s each on 16 vCPUs (AMD EPYC, Intel Xeon).", "HSE06 single point, 4 runs (171 atoms): 549 to 724 s each on 16 vCPUs (AMD EPYC)."]}